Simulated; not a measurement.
{"material": "Mo(110) on RuO₂(101) (rutile structure)", "family": "metal films on ceramics with which they would react", "design": {"metal": "Mo(110)", "substrate": "RuO2(101)"}, "interface": "Mo(110) on RuO₂(101) (rutile structure)", "metal_structure": "bcc", "model": "A clean film on a clean face, at 0 K. It is strained to a common cell with at least six of its atoms to a layer, and never to a smaller one or a multiple of that, even where the two lattices match, so it usually meets the face at many different sites. The work of adhesion is the work to part them, or twice the metal's surface energy if that is less. The contact angle follows from it by the Young–Dupré equation.", "method": "r²SCAN+rVV10 with PAW at 450 eV, in the DFT code. The learned potential PET-MAD searched for the face's reconstruction and the film's placing, and DFT relaxed the lowest that it found, with the ceramic's lower half held and the film's outer layers rigid. There is no dipole correction. Each material's crystal and surface energy, and an insulator's band edges, were calculated once beforehand, and aren't among this design's timed runs.", "check_against_measurements": {"summary": "This method failed its check. On 45 pairs that would react, changes in the work of adhesion were 1.3 J/m² from those of liquid drops, mostly read at second hand, where 0.45 was allowed and predicting none gives 0.94. Under half of the large changes had the right sign. The drops' works were divided by 0.78, for temperature. A real drop lies on the products of its reaction, while this film lies on the unreacted crystal. The angle was not scored, and the height and any barrier are unchecked.", "properties": {}}, "known_limit": "There is no Hubbard U, and no spin unless the metal is a magnet, so the oxide's metal ions at the cut face may be poorly described.", "work_of_adhesion_J_per_m2": 4.57, "work_to_part_J_per_m2": 4.57, "work_to_part_before_sides_relax_J_per_m2": 6.44, "work_to_part_by_PET_MAD_J_per_m2": 3.9, "given_back_as_sides_relax_J_per_m2": {"film": 0.23, "ceramic": 1.63}, "contact_angle_degrees": 69, "metal_surface_energy_J_per_m2": 3.37, "ceramic_surface_energy_mean_of_both_faces_J_per_m2": 1.82, "first_layer_above_highest_ceramic_atom_angstrom": 1.33, "first_layer_to_nearest_ceramic_atom": {"Mo–O": {"least_angstrom": 1.99, "mean_angstrom": 2.04, "film_atoms": 10, "film_atoms_near_the_least": 10, "near_means_within_angstrom": 0.35}, "Mo–Ru": {"least_angstrom": 2.49, "mean_angstrom": 2.72, "film_atoms": 10, "film_atoms_near_the_least": 6, "near_means_within_angstrom": 0.35}}, "in_the_top_angstrom_of_a_cell_of_the_bare_face": "2 O and 2 Ru", "area_angstrom2": 72.9, "film_principal_strains": [0.0382, 0.0048], "angle_as_laid_between_film_shortest_in_plane_bond_and_face_shortest_repeat_degrees": 36.2, "k_mesh": [6, 2, 1], "crystals": ["RuO₂ is indexed in P42/mnm, with a = 4.467 Å, c = 3.104 Å, as DFT relaxed it. It started from the Crystallography Open Database's entry 9007541, which PET-MAD relaxed first."], "structure_relaxed_by_PET_MAD": {"cell_angstrom": [[0.0, 4.467, 0.0], [-16.318, 0.0, 0.0], [0.0, 0.0, 28.355]], "elements": ["O", "O", "O", "O", "O", "O", "Ru", "Ru", "Ru", "Ru", "Ru", "Ru", "O", "O", "O", "O", "O", "O", "O", "O", "O", "O", "O", "O", "Ru", "Ru", "Ru", "Ru", "Ru", "Ru", "O", "O", "O", "O", "O", "O", "O", "O", "O", "O", "O", "O", "Ru", "Ru", "Ru", "Ru", "Ru", "Ru", "O", "O", "O", "O", "O", "O", "O", "O", "O", "O", "O", "O", "Ru", "Ru", "Ru", "Ru", "Ru", "Ru", "O", "O", "O", "O", "O", "O", "Mo", "Mo", "Mo", "Mo", "Mo", "Mo", "Mo", "Mo", "Mo", "Mo", "Mo", "Mo", "Mo", "Mo", "Mo", "Mo", "Mo", "Mo", "Mo", "Mo", "Mo", "Mo", "Mo", "Mo", "Mo", "Mo", "Mo", "Mo", "Mo", "Mo", "Mo", "Mo", "Mo", "Mo", "Mo", "Mo", "Mo", "Mo", "Mo", "Mo"], "positions_angstrom": [[-4.715, 3.171, 5.501], [-10.154, 3.171, 5.501], [-15.594, 3.171, 5.501], [-1.996, 3.525, 5.5], [-7.435, 3.525, 5.5], [-12.875, 3.525, 5.5], [-3.49, 4.348, 6.234], [-8.929, 4.348, 6.234], [-14.368, 4.348, 6.234], [-0.77, 2.35, 6.234], [-6.209, 2.35, 6.234], [-11.649, 2.35, 6.234], [-2.409, 1.334, 6.985], [-7.848, 1.334, 6.985], [-13.288, 1.334, 6.985], [-5.129, 0.897, 6.985], [-10.568, 0.897, 6.985], [-16.008, 0.897, 6.985], [-0.999, 3.106, 7.987], [-6.439, 3.106, 7.987], [-11.878, 3.106, 7.987], [-3.719, 3.593, 7.987], [-9.158, 3.593, 7.987], [-14.598, 3.593, 7.987], [-5.311, 0.017, 8.744], [-10.75, 0.017, 8.744], [-16.19, 0.017, 8.744], [-2.591, 2.215, 8.743], [-8.031, 2.215, 8.743], [-13.47, 2.215, 8.743], [-4.193, 1.364, 9.532], [-9.632, 1.364, 9.532], [-15.072, 1.364, 9.532], [-1.473, 0.869, 9.532], [-6.912, 0.869, 9.532], [-12.352, 0.869, 9.532], [-2.774, 3.105, 10.513], [-8.215, 3.102, 10.504], [-13.654, 3.112, 10.508], [-0.057, 3.596, 10.503], [-5.495, 3.586, 10.507], [-10.934, 3.593, 10.512], [-1.635, 4.472, 11.309], [-7.084, 4.469, 11.308], [-12.524, 4.484, 11.311], [-4.364, 2.217, 11.312], [-9.793, 2.229, 11.309], [-15.242, 2.232, 11.309], [-0.493, 1.344, 12.093], [-5.919, 1.321, 12.097], [-11.367, 1.334, 12.138], [-3.211, 0.896, 12.135], [-8.654, 0.886, 12.09], [-14.079, 0.91, 12.096], [-4.566, 3.104, 13.053], [-9.977, 3.17, 13.028], [-15.437, 3.165, 13.041], [-1.818, 3.528, 13.028], [-7.279, 3.536, 13.041], [-12.726, 3.594, 13.049], [-3.354, -0.181, 13.859], [-8.785, -0.102, 13.946], [-14.273, -0.078, 13.906], [-0.624, 2.335, 13.949], [-6.114, 2.312, 13.907], [-11.512, 2.415, 13.861], [-1.95, 0.975, 14.842], [-7.571, 1.248, 14.728], [-13.176, 1.452, 14.884], [-5.019, 0.783, 14.881], [-10.108, 1.262, 14.844], [-15.732, 0.982, 14.728], [-16.747, 4.366, 16.142], [-18.344, 6.821, 16.29], [-19.974, 4.42, 16.349], [-21.482, 6.75, 16.315], [-23.187, 4.332, 16.067], [-24.904, 6.803, 16.144], [-26.505, 4.348, 16.29], [-28.129, 6.747, 16.352], [-29.642, 4.416, 16.315], [-15.031, 6.836, 16.064], [-15.046, 4.475, 18.358], [-16.664, 6.718, 18.363], [-18.286, 4.504, 18.459], [-19.926, 6.725, 18.495], [-21.6, 4.471, 18.453], [-23.204, 6.689, 18.357], [-24.824, 4.446, 18.364], [-26.445, 6.66, 18.458], [-28.085, 4.439, 18.496], [-29.759, 6.692, 18.453], [-16.678, 4.466, 20.632], [-18.309, 6.699, 20.632], [-19.941, 4.466, 20.632], [-21.573, 6.699, 20.632], [-23.205, 4.466, 20.632], [-24.837, 6.699, 20.632], [-26.468, 4.466, 20.632], [-28.1, 6.699, 20.632], [-29.732, 4.466, 20.632], [-15.046, 6.699, 20.632], [-15.046, 4.466, 22.855], [-16.678, 6.699, 22.855], [-18.309, 4.466, 22.855], [-19.941, 6.699, 22.855], [-21.573, 4.466, 22.855], [-23.205, 6.699, 22.855], [-24.837, 4.466, 22.855], [-26.468, 6.699, 22.855], [-28.1, 4.466, 22.855], [-29.732, 6.699, 22.855]]}, "structure_relaxed_by_DFT": {"cell_angstrom": [[0.0, 4.467, 0.0], [-16.318, 0.0, 0.0], [0.0, 0.0, 28.355]], "elements": ["O", "O", "O", "O", "O", "O", "Ru", "Ru", "Ru", "Ru", "Ru", "Ru", "O", "O", "O", "O", "O", "O", "O", "O", "O", "O", "O", "O", "Ru", "Ru", "Ru", "Ru", "Ru", "Ru", "O", "O", "O", "O", "O", "O", "O", "O", "O", "O", "O", "O", "Ru", "Ru", "Ru", "Ru", "Ru", "Ru", "O", "O", "O", "O", "O", "O", "O", "O", "O", "O", "O", "O", "Ru", "Ru", "Ru", "Ru", "Ru", "Ru", "O", "O", "O", "O", "O", "O", "Mo", "Mo", "Mo", "Mo", "Mo", "Mo", "Mo", "Mo", "Mo", "Mo", "Mo", "Mo", "Mo", "Mo", "Mo", "Mo", "Mo", "Mo", "Mo", "Mo", "Mo", "Mo", "Mo", "Mo", "Mo", "Mo", "Mo", "Mo", "Mo", "Mo", "Mo", "Mo", "Mo", "Mo", "Mo", "Mo", "Mo", "Mo", "Mo", "Mo"], "positions_angstrom": [[-4.715, 3.171, 5.501], [-10.154, 3.171, 5.501], [-15.594, 3.171, 5.501], [-1.996, 3.525, 5.5], [-7.435, 3.525, 5.5], [-12.875, 3.525, 5.5], [-3.49, 4.348, 6.234], [-8.929, 4.348, 6.234], [-14.368, 4.348, 6.234], [-0.77, 2.35, 6.234], [-6.209, 2.35, 6.234], [-11.649, 2.35, 6.234], [-2.409, 1.334, 6.985], [-7.848, 1.334, 6.985], [-13.288, 1.334, 6.985], [-5.129, 0.897, 6.985], [-10.568, 0.897, 6.985], [-16.008, 0.897, 6.985], [-0.999, 3.106, 7.987], [-6.439, 3.106, 7.987], [-11.878, 3.106, 7.987], [-3.719, 3.593, 7.987], [-9.158, 3.593, 7.987], [-14.598, 3.593, 7.987], [-5.311, 0.017, 8.744], [-10.75, 0.017, 8.744], [-16.19, 0.017, 8.744], [-2.591, 2.215, 8.743], [-8.031, 2.215, 8.743], [-13.47, 2.215, 8.743], [-4.193, 1.364, 9.532], [-9.632, 1.364, 9.532], [-15.072, 1.364, 9.532], [-1.473, 0.869, 9.532], [-6.912, 0.869, 9.532], [-12.352, 0.869, 9.532], [-2.771, 3.113, 10.509], [-8.208, 3.111, 10.506], [-13.648, 3.121, 10.512], [-0.05, 3.589, 10.506], [-5.489, 3.579, 10.512], [-10.93, 3.587, 10.509], [-1.642, 4.468, 11.298], [-7.08, 4.463, 11.3], [-12.522, 4.477, 11.31], [-4.363, 2.223, 11.31], [-9.801, 2.232, 11.298], [-15.239, 2.237, 11.3], [-0.503, 1.344, 12.089], [-5.92, 1.317, 12.097], [-11.376, 1.333, 12.125], [-3.217, 0.9, 12.125], [-8.662, 0.888, 12.089], [-14.079, 0.916, 12.097], [-4.564, 3.092, 13.062], [-9.984, 3.174, 13.005], [-15.437, 3.163, 13.03], [-1.825, 3.526, 13.005], [-7.278, 3.537, 13.03], [-12.723, 3.608, 13.062], [-3.332, -0.214, 13.866], [-8.795, -0.127, 13.914], [-14.285, -0.081, 13.906], [-0.635, 2.359, 13.914], [-6.127, 2.314, 13.906], [-11.492, 2.447, 13.866], [-1.922, 0.99, 14.785], [-7.559, 1.199, 14.702], [-13.141, 1.412, 14.869], [-4.983, 0.82, 14.869], [-10.081, 1.243, 14.786], [-15.718, 1.033, 14.702], [-16.68, 4.364, 16.09], [-18.359, 6.833, 16.215], [-20.02, 4.398, 16.324], [-21.466, 6.773, 16.274], [-23.264, 4.351, 16.102], [-24.838, 6.803, 16.089], [-26.519, 4.333, 16.214], [-28.18, 6.768, 16.325], [-29.625, 4.394, 16.274], [-15.103, 6.816, 16.103], [-15.059, 4.485, 18.343], [-16.675, 6.7, 18.325], [-18.303, 4.499, 18.399], [-19.93, 6.703, 18.448], [-21.611, 4.492, 18.429], [-23.218, 6.681, 18.343], [-24.834, 4.466, 18.325], [-26.462, 6.667, 18.398], [-28.089, 4.463, 18.448], [-29.77, 6.674, 18.429], [-16.687, 4.466, 20.58], [-18.318, 6.7, 20.58], [-19.95, 4.466, 20.58], [-21.582, 6.7, 20.58], [-23.214, 4.466, 20.58], [-24.846, 6.7, 20.58], [-26.478, 4.466, 20.58], [-28.11, 6.7, 20.58], [-29.741, 4.466, 20.58], [-15.055, 6.7, 20.58], [-15.055, 4.466, 22.802], [-16.687, 6.7, 22.802], [-18.318, 4.466, 22.802], [-19.95, 6.7, 22.802], [-21.582, 4.466, 22.802], [-23.214, 6.7, 22.802], [-24.846, 4.466, 22.802], [-26.478, 6.7, 22.802], [-28.11, 4.466, 22.802], [-29.741, 6.7, 22.802]]}, "notes_on_the_results": {"warnings": ["The ceramic's top, from which the height is taken, is at its highest O, and 0.32 Å above the bare face's. Of the atoms in its outer 1 Å, 6 of 6 O have risen by 0.15 to 0.32 Å. The rest have kept their heights within 0.1 Å.", "The ceramic itself would cleave for less than the work of adhesion, at 3.64 J/m².", "By PET-MAD's energies of known phases, these two would react, by 0.57 eV an atom. This is their contact before any new phase has grown."]}, "run_times": ["search of a film's placings with PET-MAD (112 atoms): 94 s on 16 vCPUs (AMD EPYC).", "r²SCAN+rVV10 relaxation of a slab, 5 runs (40 to 112 atoms): 30 to 1,427 s each on 16 vCPUs (AMD EPYC, Intel Xeon)."]}